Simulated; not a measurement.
{"formula": "Ni14IrSn", "space_group": "Amm2", "property": "relaxed structure and formation energy", "method": {"name": "r²SCAN", "program": "dft", "known_error": "On magnetic metals in our tests, it missed measured formation enthalpies by 0.08 eV per atom and volumes by 2% on average. Its competing phases and elements may have used any of our builds. Put on one zero, their energies agreed within 0.13 meV per atom in nine of ten, but about one magnetic run in fifty ended in another state."}, "notes": ["A learned potential took the relaxation's first steps, and DFT finished it. No distortion of lower symmetry was looked for, except any that an order of spins or orbitals brings, so the crystal may be unstable against one.", "The values with spin–orbit coupling rest on a further run, with no atom moved and the spins started along c. All the others leave it out.", "The hull is built from a list of measured and predicted phases of these elements, in the same method. Most of those were relaxed by a learned potential and then loosely by DFT, which in a few left the potential's cell as it was.", "In our tests the cohesive energies of 22 transition metals missed by 0.4 eV per atom on average, and a compound carries its elements' errors in proportion.", "The states at the Fermi level are averaged over about 0.1 eV.", "A label such as Ni1 counts that element's sites, in the structure's order.", "The formation energy is relative to ferromagnetic fcc Ni, fcc Ir and grey Sn.", "Our list of phases has no other structure of this formula, so none was compared.", "r²SCAN puts grey tin, the reference for Sn, about 0.1 eV per atom too far below white tin, the metal (against the real difference in Mehl et al., arXiv:2010.07168). So a metal's formation energy can be about 0.1 eV too high for each Sn atom, as our fit to measured intermetallics also finds, with a wide scatter. That changes its energy above the hull only where elemental Sn is a competing phase.", "r²SCAN can give a metal moments that are too large, or that the real one lacks, and can choose the wrong order."], "values": {"formation_energy_eV_per_atom": 0.044, "energy_above_hull_meV_per_atom": 81, "cohesive_energy_eV_per_atom": 4.68, "band_gap_eV": 0.0, "states_at_fermi_level_per_eV_per_atom": 1.11, "unenhanced_sommerfeld_coefficient_mJ_per_K2_per_mol_of_atoms": 2.61, "density_g_per_cm3": 10.27, "volume_Å3_per_atom": 11.45, "magnetic_order": "ferromagnetic", "kind_of_order_is_decided_in_this_method": true, "net_moment_μB_per_formula_unit": 9.84, "formation_energy_with_spin_orbit_eV_per_atom": 0.044, "band_gap_with_spin_orbit_eV": 0.0, "states_at_fermi_level_with_spin_orbit_per_eV_per_atom": 1.12, "dimensions_of_bonding": 3, "is_polar": true, "nearest_neighbours_Å": {"Ni–Ni": 2.43, "Ni–Ir": 2.53, "Ni–Sn": 2.53}, "neighbours": {"Ni1, Ni2 and Ni5": "12 Ni at 2.43 to 2.57 Å [anticuboctahedron]", "Ni3": "11 Ni at 2.44 to 2.59 Å and 1 Sn at 2.61 Å [cuboctahedron]", "Ni4": "11 Ni at 2.48 to 2.55 Å and 1 Ir at 2.56 Å [cuboctahedron]", "Ni6": "2 Ir at 2.53 and 2.54 Å, 2 Sn at 2.53 Å and 8 Ni (4 at 2.55 and 4 at 2.59 Å) [anticuboctahedron]", "Ni7": "10 Ni at 2.43 to 2.59 Å, 1 Ir at 2.60 Å and 1 Sn at 2.61 Å [cuboctahedron]", "Ir": "10 Ni at 2.53 to 2.60 Å and 2 Sn at 2.55 Å [anticuboctahedron]", "Sn": "10 Ni (4 at 2.53 and 6 at 2.61 Å) and 2 Ir at 2.55 Å [anticuboctahedron]"}, "lowest_mixture_of_other_formulas": [{"formula": "Ni", "share_of_atoms": 0.719}, {"formula": "Ni3Sn2", "space_group": "Pnma", "share_of_atoms": 0.156, "formation_energy_eV_per_atom": -0.215, "structure_is_from": "the Materials Project"}, {"formula": "NiIr", "space_group": "I4_1/amd", "share_of_atoms": 0.125, "formation_energy_eV_per_atom": -0.021, "structure_is_from": "Alexandria"}], "energy_above_that_mixture_meV_per_atom": 81}, "structure": {"cell": {"a": 8.213, "b": 5.095, "c": 8.756}, "sites": [["Ni", "2a", 0, 0, 0.0016], ["Ni", "2a", 0, 0, 0.5], ["Ni", "4c", 0.2391, 0, 0.6652], ["Ni", "4c", 0.2453, 0, 0.1667], ["Ni", "4d", 0, 0.2481, 0.2493], ["Ni", "4e", 0.5, 0.2499, 0.0849], ["Ni", "8f", 0.2383, 0.2475, 0.4195], ["Ir", "2b", 0.5, 0, 0.3345], ["Sn", "2b", 0.5, 0, 0.8347]], "relaxed_in": "r²SCAN", "before_relaxation": {"source": "a calculated one from the Alexandria database", "space_group": "Amm2", "cell": {"a": 8.292, "b": 5.152, "c": 8.833}, "sites": [["Ni", "2a", 0, 0, 0], ["Ni", "2a", 0, 0, 0.4992], ["Ni", "4c", 0.2398, 0, 0.6644], ["Ni", "4c", 0.2454, 0, 0.167], ["Ni", "4d", 0, 0.2498, 0.249], ["Ni", "4e", 0.5, 0.2492, 0.0849], ["Ni", "8f", 0.239, 0.2463, 0.4194], ["Ir", "2b", 0.5, 0, 0.3347], ["Sn", "2b", 0.5, 0, 0.8343]]}}, "run_times": {"relaxation_and_ground_state": ["The learned potential PET-OMat, first guess at the structure, which DFT may not use (16 atoms): 10 s on 4 vCPUs (AMD EPYC).", "r²SCAN single point, 2 runs (16 atoms): 36 s (180 k-points, light settings) and 55 s (48 k-points, spin-polarised) on 4 vCPUs (Intel Xeon).", "r²SCAN single point, 59 runs (spin-polarised): from 17 s (16 atoms, 180 k-points, light settings) to 9.6 min (32 atoms, 450 k-points) on 16 vCPUs, summing to 68 min.", "r²SCAN relaxation, 4 runs (spin-polarised): from 64 s (16 atoms, 240 k-points, 5 steps) to 12 min (32 atoms, 600 k-points, 4 steps) on 16 vCPUs (Intel Xeon), summing to 17 min.", "r²SCAN single point with band energies (16 atoms, 1,200 k-points, bands at 219 k-points, spin-polarised): 2.9 min on 16 vCPUs (Intel Xeon).", "r²SCAN single point with density of states (16 atoms, 108 k-points, 864-point k-mesh for the density of states, spin-polarised): 62 s on 16 vCPUs (Intel Xeon).", "r²SCAN+SOC single point with density of states (16 atoms, 108 k-points, 864-point k-mesh for the density of states): 2.4 min on 16 vCPUs (Intel Xeon).", "Together these used 25 vCPU-hours."]}}